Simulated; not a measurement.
{"formula": "PtSnS", "space_group": "P2_13", "property": "refractive index and optical absorption", "method": {"name": "r²SCAN by independent particles, moved to HSE06's gap, without excitons, local fields, phonons or spin–orbit coupling", "program": "dft", "known_error": "In our tests on 54 crystals with direct gaps over 1.2 eV, it missed the refractive index measured below the gap by 3% on average, while Abbe numbers were about a quarter too high, and absorption near the edge was often only half the measured."}, "notes": ["If p, d or f levels of Pt form a band edge, spin–orbit coupling mixes them, which can brighten a weak or forbidden transition, though not one that parity forbids.", "The onsets share the error of HSE06's gap. In our tests on nine compounds of Pd, Pt or Ir without moments, none an oxide, fluoride or chloride, HSE06 missed the measured gap by 0.3 eV on average, either way.", "Coordinates of k are in the reciprocal axes of the conventional cell."], "caution": "Some of these results are doubtful; see the notes after them.", "values": {"refractive_index_at_long_wavelengths": 4.08, "electronic_permittivity": 16.6, "refractive_index_at_589_nm": 5.59, "abbe_number": null, "onset_of_direct_absorption_at_1_per_μm_eV": 1.48, "onset_above_band_gap_eV": 0.34, "onset_of_direct_absorption_at_10_per_μm_eV": 1.51, "direct_absorption_at_589_nm_per_μm": 33, "efficiency_of_an_ideal_solar_cell_0.5_μm_thick_by_direct_absorption_percent": 22.8}, "structure": {"cell": {"a": 6.163}, "sites": [["Pt", "4a", 0.0102, 0.0102, 0.0102], ["Sn", "4a", 0.3808, 0.3808, 0.3808], ["S", "4a", 0.6187, 0.6187, 0.6187]], "relaxed_in": "r²SCAN", "starting_structure": "a calculated one from the Materials Project"}, "ground_state": {"method": "r²SCAN", "program": "dft", "energy_above_hull_meV_per_atom": 0, "magnetic_order": "none"}, "notes_on_the_results": {"notes": ["Every transition is moved up by 0.28 eV, which makes the least direct gap 1.48 eV, as in HSE06. The band gap in HSE06 is 1.13 eV, and without phonons nothing is absorbed between the two.", "The transition across r²SCAN's least direct gap, at a point near k = (0.22, 0, 0.18), is weak: its Kane energy 2|p|²/m is 0.56 eV, as a mean over polarisations. The first transition at that point whose mean Kane energy is 1 eV or more lies 1.71 eV higher. But absorption is strong just above that gap, so the transition across the least direct gap doesn't describe the edge.", "Up to 8 eV, the mean ε₂, smoothed, has peaks of 21 at 2.3 eV and 19 at 3.5 eV.", "Light of 589 nm lies above the direct gap, so the index there is the real part of a complex one, which we haven't tested and which can change fast with the wavelength. The index doesn't rise from 656 nm to 486, where it is 5.38 and 3.99, so it has no Abbe number.", "Sunlight (AM1.5G) offers 43.3 mA/cm² above the band gap of 1.13 eV, of which a film 500 nm thick on a mirror, with no reflection at its front, absorbs 29.8 by direct transitions. With only the radiative loss of a perfect absorber with that gap, a film's efficiency would be 22.8%. With so indirect a gap a real film also absorbs with a phonon's help, as silicon does, and could be far more efficient.", "Spin–orbit coupling, which is left out, narrows the least direct gap by 0.05 eV, and may move the onsets by as much.", "The remaining notes are on the crystal's structure and ground state.", "At its size, the gap in r²SCAN is typically 20 to 40% too narrow, by our tests, and can be under half the real one."]}, "run_times": {"this_property": ["HSE06 single point with band energies (12 atoms, 54 k-points, bands at 6 k-points): 57 s on 16 vCPUs (AMD EPYC).", "HSE06 single point (12 atoms, 54 k-points): 27 s on 16 vCPUs (AMD EPYC).", "r²SCAN single point with independent-particle optics, 2 runs (12 atoms, 128 k-points): 20 s (1 k-point for the optics, 38 empty bands) and 3.5 min (66 empty bands) on 4 vCPUs (AMD EPYC).", "Together these used 38 vCPU-minutes."]}}